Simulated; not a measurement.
{"formula": "Co2Al3", "space_group": "I4/mmm", "property": "orbital make-up of the electronic states", "method": {"name": "r²SCAN, with Löwdin's projections of the states", "program": "our DFT code", "known_error": "In our tests on 61 crystals, our DFT code and VASP agreed within 0.05 eV on a centre and 1 point on a share nine times in ten, but another choice of orbitals often changes a share by 10 to 60% of itself, and typically moves a centre by 0.1 eV, or by 0.3 for an early metal's d and 0.7 for a metal's p."}, "notes": ["Our DFT code projects the states on free atoms' orbitals, made orthogonal by Löwdin's method, and our own script averages over energy, so counts and shares are approximate.", "A shell's centre is the mean energy of the middle 80% of its filled states, over all its element's atoms, and its marks are the means around their 10% and 90% points. Its count includes its share of the bonds, so a formally empty shell has one too.", "Energies are from the Fermi level, and states are counted down to −12 eV, or −17 for Al 3p. A shell may have gaps between its marks, so its centre is a mean and needn't be a level. Weight in a distant band can pull a mark far out, and the centre too.", "Densities of states are of both spins, and are converged to about 5%, except beside narrow peaks and in dips. Those at the Fermi level are averaged over about 0.1 eV, so beside a steep edge they take in its tail.", "The rest of the states lies in shells that aren't named, such as most elements' outer s, or in no orbital, as between the atoms. Most metals' empty p shells aren't projected on, so their neighbours' counts and shares take in part of that weight.", "The remaining notes are on the crystal's structure and ground state.", "r²SCAN puts the magnetic metals Cr, Fe and Co too low in energy beside many of their compounds, so one that has been made can seem unstable, most of all where that element is among its competing phases.", "r²SCAN can give a metal moments that are too large, or that the real one lacks, and can choose the wrong order."], "caution": "The crystal's structure or ground state is in some doubt; see the notes after the results.", "values": {"filled_shells": {"Co 3d": {"electrons_per_atom": 8.0, "centre_eV": -2.16, "lower_mark_eV": -4.0, "upper_mark_eV": -1.1}, "Al 3p": {"electrons_per_atom": 2.3, "centre_eV": -4.49, "lower_mark_eV": -8.7, "upper_mark_eV": -1.3}}, "states_at_the_fermi_level_per_eV_per_atom": 0.24, "mean_states_per_eV_per_atom_in_ranges_from_the_fermi_level": {"−1.5 to 0 eV": 0.71, "−0.3 to 0 eV": 0.28, "0 to 0.3 eV": 0.18, "0 to 1.5 eV": 0.34}, "shares_at_the_fermi_level_percent": {"Co 3d": 44, "Al 3p": 38, "the rest": 18}, "states_at_the_fermi_level_per_eV_per_atom_of_its_element": {"Co 3d": 0.27, "Al 3p": 0.15}}, "structure": {"cell": {"a": 2.949, "c": 14.02}, "sites": [["Co", "4e", 0, 0, 0.3981], ["Al", "2a", 0, 0, 0], ["Al", "4e", 0, 0, 0.1899]], "relaxed_in": "r²SCAN", "starting_structure": "a calculated one from the Alexandria database"}, "ground_state": {"method": "r²SCAN", "program": "our DFT code", "energy_above_hull_meV_per_atom": 19, "magnetic_order": "antiferromagnetic", "kind_of_order_is_decided_in_this_method": false}, "notes_on_the_results": {"notes": ["Within 1.5 eV of the Fermi level the density of states, per eV and atom and averaged over about 0.1 eV, is highest (1.82) at the lower end of that range. Within 1.5 eV of the Fermi level it is lowest (0.15) at +0.30 eV.", "The remaining notes are on the crystal's structure and ground state.", "The magnetic order is undecided, since the lowest states are too close to rank with confidence."]}, "run_times": {"this_property": ["Our DFT code, r²SCAN single point with density of states (10 atoms, 432 k-points, 2,420-point k-mesh for the density of states, spin-polarised): 14 s on 16 vCPUs (AMD EPYC)."]}}